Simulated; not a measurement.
{"formula": "Mg5MnAu6", "space_group": "Immm", "property": "Bader charges", "method": {"name": "r²SCAN, with Bader's analysis of the density", "program": "our DFT code", "known_error": "In our tests on over 100 crystals, our DFT code's and VASP's mean charges of an element differed by 0.01 e in the median, and by about 0.3 e at most, in perchlorates, where our DFT code's match a calculation with all the electrons."}, "notes": ["Sites are numbered by element in the order of the structure's list, and are given only where an element's atoms differ by 0.05 e or more.", "A Bader charge is not an oxidation state: in a salt it's usually smaller, and in an alloy it also counts how the atoms share the space.", "Our own script averages the atoms' charges, and gives any maximum of the density on a bond between two like atoms of a non-metal or metalloid to those atoms.", "Electrons between the atoms, as in an electride, count as an atom's unless the density has a maximum there.", "The values leave out spin–orbit coupling.", "The remaining notes are on the crystal's structure and ground state.", "r²SCAN can give a metal moments that are too large, or that the real one lacks, and can choose the wrong order."], "structure": {"cell": {"a": 4.62, "b": 6.499, "c": 13.85}, "sites": [["Mg", "2a", 0, 0, 0], ["Mg", "4i", 0, 0, 0.3319], ["Mg", "4j", 0.5, 0, 0.1663], ["Mn", "2d", 0.5, 0, 0.5], ["Au", "4h", 0, 0.2439, 0.5], ["Au", "8l", 0, 0.2528, 0.1645]], "relaxed_in": "r²SCAN", "starting_structure": "a calculated one from the Alexandria database"}, "values": {"mean_charges_e": {"Mg": 1.62, "Mn": 0.95, "Au": -1.51}, "charges_of_unlike_sites_e": {"Au1": -1.43, "Au2": -1.55}, "mean_basin_volumes_Å3": {"Mg": 5.7, "Mn": 11.8, "Au": 28.0}}, "ground_state": {"method": "r²SCAN", "program": "our DFT code", "energy_above_hull_meV_per_atom": 8, "magnetic_order": "antiferromagnetic"}, "notes_on_the_results": {"notes": ["The remaining notes are on the crystal's structure and ground state.", "The crystal's relaxation began in space group C2/m with 12 atoms in the primitive cell, and ended within 0.03 Å of the higher symmetry of space group Immm."]}, "run_times": {"this_property": ["Our DFT code, r²SCAN single point with Bader charges (24 atoms, 240 k-points, spin-polarised): 67 s on 16 vCPUs (AMD EPYC)."]}}